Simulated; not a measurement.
{"formula": "C10H24N2NiO6", "space_group": "C2", "property": "band gap", "method": {"name": "HSE06, without phonons or spin–orbit coupling", "program": "dft", "known_error": "In our tests on 44 magnetic insulators of 3d metals, HSE06 missed the measured gap, mostly an edge of absorption, by 0.7 eV on average, and was usually too wide."}, "notes": ["The least direct gap is taken within one spin.", "HSE06's band edges were sought on its k-mesh, at points where the ground state's bands lie at or near their edges, and where its own levels pointed to a narrower gap. So a place that symmetry doesn't fix is usually taken from those bands, and is only rough.", "Excitations within a partly filled d shell can absorb light far below this gap.", "Coordinates of k are in the reciprocal axes of the conventional cell.", "The remaining notes are on the crystal's structure and ground state.", "r²SCAN+rVV10 can choose the wrong magnetic order, or give one to a crystal that really has none."], "caution": "The crystal's structure or ground state is in some doubt; see the notes after the results.", "values": {"band_gap_eV": 5.56, "gap_type": "between opposite spins", "valence_top_at": "zone-boundary point k = (1, 0, −0.5)", "conduction_bottom_at": "near k = (0.2, 0.45, −0.51)", "least_direct_gap_eV": 5.75, "least_direct_gap_at": "Γ"}, "structure": {"cell": {"a": 9.613, "b": 6.346, "c": 12.827, "beta": 110.71}, "sites": [["N", "4c", 0.1583, 0.0007, 0.1587], ["H", "4c", 0.0511, 0.9904, 0.4377], ["H", "4c", 0.036, 0.1303, 0.3159], ["H", "4c", 0.0704, 0.8989, 0.6932], ["H", "4c", 0.0891, 0.3355, 0.901], ["H", "4c", 0.093, 0.3502, 0.6035], ["H", "4c", 0.128, 0.1265, 0.1951], ["H", "4c", 0.1592, 0.6823, 0.3734], ["H", "4c", 0.1687, 0.4378, 0.5039], ["H", "4c", 0.1771, 0.6005, 0.6174], ["H", "4c", 0.2297, 0.2286, -0.0057], ["H", "4c", 0.2407, 0.703, 0.2159], ["H", "4c", 0.2664, 0.0251, 0.1659], ["Ni", "2a", 0, 0.0017, 0], ["C", "4c", -0.0063, 0.6848, 0.8432], ["C", "4c", 0.0379, 0.9716, 0.3501], ["C", "4c", 0.1498, 0.805, 0.218], ["C", "4c", 0.1655, 0.8395, 0.3404], ["C", "4c", 0.1848, 0.4372, 0.5926], ["O", "4c", 0.0135, 0.5136, 0.8016], ["O", "4c", 0.0852, 0.7637, 0.9317], ["O", "4c", 0.125, 0.209, 0.9474]], "relaxed_in": "r²SCAN+rVV10", "starting_structure": "a measured one from the Crystallography Open Database"}, "ground_state": {"method": "r²SCAN+rVV10", "program": "dft", "energy_above_hull_meV_per_atom": 65, "band_gap_eV": 3.21, "magnetic_order": "ferromagnetic", "kind_of_order_is_decided_in_this_method": false}, "notes_on_the_results": {"notes": ["The valence top is in the majority spin, and the conduction bottom in the other.", "The remaining notes are on the crystal's structure and ground state.", "Its volume ends 5% smaller than in the measured structure from which it began. The calculation leaves out thermal and zero-point expansion.", "The magnetic order is undecided, since the lowest states are too close to rank with confidence.", "The gap depends on the order: in r²SCAN+rVV10 and on the same k-points, another state, with opposed spins and no net moment, has a gap that is 0.06 eV wider."]}, "run_times": {"this_property": ["HSE06 single point with band energies (43 atoms, 15 k-points, bands at 7 k-points, spin-polarised): 76 s on 16 vCPUs (AMD EPYC)."]}}